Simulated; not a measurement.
{"formula": "KBaInSb2", "space_group": "C2/m", "property": "relaxed structure and formation energy", "method": {"name": "r²SCAN+rVV10", "program": "dft"}, "notes": ["A learned potential took the relaxation's first steps, and DFT finished it. No distortion of lower symmetry was looked for, except any that an order of spins or orbitals brings, so the crystal may be unstable against one.", "The values with spin–orbit coupling rest on a further run, with no atom moved. All the others leave it out.", "The hull is built from a list of measured and predicted phases of these elements, in the same method. Most of those were relaxed by a learned potential and then loosely by DFT, which in a few left the potential's cell as it was.", "A label such as Sb1 counts that element's sites, in the structure's order.", "The formation energy is relative to bcc K, bcc Ba, fcc In and rhombohedral Sb.", "Our list of phases has no other structure of this formula, so none was compared."], "caution": "Some of these results are doubtful; see the notes after them.", "values": {"formation_energy_eV_per_atom": -0.734, "energy_above_hull_meV_per_atom": 69, "cohesive_energy_eV_per_atom": 3.01, "band_gap_eV": 0.38, "gap_is_direct": false, "least_direct_gap_eV": 0.39, "density_g_per_cm3": 4.44, "volume_Å3_per_atom": 40.01, "magnetic_order": "none", "formation_energy_with_spin_orbit_eV_per_atom": -0.737, "band_gap_with_spin_orbit_eV": 0.31, "least_direct_gap_with_spin_orbit_eV": 0.31, "dimensions_of_bonding": 3, "is_polar": false, "nearest_neighbours_Å": {"In–Sb": 2.86, "K–Sb": 3.4, "Ba–Sb": 3.41}, "neighbours": {"K": "4 Sb (2 at 3.40, 1 at 3.44 and 1 at 3.57 Å), 2 In at 3.96 Å and 1 K at 4.04 Å", "Ba": "5 Sb (2 at 3.41, 1 at 3.42 and 2 at 3.52 Å) and 2 In at 3.98 Å", "In": "4 Sb (1 at 2.86, 1 at 2.90 and 2 at 2.99 Å), 1 In at 3.71 Å, 2 K at 3.96 Å and 2 Ba at 3.98 Å", "Sb1": "2 In at 2.99 Å (108° apart), 3 Ba (1 at 3.42 and 2 at 3.52 Å) and 2 K at 3.44 and 3.57 Å", "Sb2": "2 In at 2.86 and 2.90 Å (80° apart), 2 K at 3.40 Å and 2 Ba at 3.41 Å"}, "lowest_mixture_of_other_formulas": [{"formula": "Ba5In2Sb6", "space_group": "Pbam", "share_of_atoms": 0.52, "formation_energy_eV_per_atom": -1.052, "structure_is_from": "the Materials Project"}, {"formula": "KInSb", "space_group": "C2/m", "share_of_atoms": 0.24, "formation_energy_eV_per_atom": -0.501, "structure_is_from": "Alexandria"}, {"formula": "K3InSb2", "space_group": "Ibam", "share_of_atoms": 0.24, "formation_energy_eV_per_atom": -0.564, "structure_is_by_analogy": true}], "energy_above_that_mixture_meV_per_atom": 69}, "structure": {"cell": {"a": 18.301, "b": 4.843, "c": 10.089, "beta": 116.53}, "sites": [["K", "4i", 0.0846, 0, 0.4228], ["Ba", "4i", 0.2334, 0, 0.1791], ["In", "4i", 0.4382, 0, 0.1041], ["Sb", "4i", 0.1225, 0, 0.8024], ["Sb", "4i", 0.3883, 0, 0.7878]], "relaxed_in": "r²SCAN+rVV10", "before_relaxation": {"source": "a calculated one from the Alexandria database", "space_group": "C2/m", "cell": {"a": 18.487, "b": 4.91, "c": 10.27, "beta": 115.51}, "sites": [["K", "4i", 0.0833, 0, 0.4193], ["Ba", "4i", 0.2295, 0, 0.1696], ["In", "4i", 0.4378, 0, 0.1045], ["Sb", "4i", 0.123, 0, 0.7991], ["Sb", "4i", 0.3894, 0, 0.7914]]}}, "notes_on_the_results": {"notes": ["With a gap as narrow as this crystal's, r²SCAN+rVV10 can put the wrong valley lowest, as it does in Ge.", "No moments survive from a start with parallel spins.", "The band gap is indirect, from the zone-boundary point k = (0, 0, 0.5) to a point near k = (0.11, 0, −0.08). The least direct gap lies at a point near k = (0.11, 0, −0.08). Here k is in the reciprocal axes of the conventional cell.", "Spin–orbit coupling changes the gap by at most a third, and on average narrows the direct gaps by under a third of the least one, so the bands are taken not to be inverted by it.", "In r²SCAN+rVV10, a gap as narrow as this crystal's is often half the real one, or less."], "on_the_method": {"known_error": "On compounds with a large volume per atom in our tests, it missed measured formation enthalpies by 0.06 eV per atom and volumes by 1.7% on average. Its competing phases and elements may have used any of our builds. Put on one zero, their energies agreed within 0.13 meV per atom in nine of ten, but about one magnetic run in fifty ended in another state."}}, "run_times": {"relaxation_and_ground_state": ["The learned potential PET-MAD, first guess at the structure, which DFT may not use (10 atoms): 13 s on 4 vCPUs (AMD EPYC).", "r²SCAN+rVV10 single point, 2 runs (10 atoms): 12 s (36 k-points) and 23 s (24 k-points, spin-polarised) on 4 vCPUs (Intel Xeon).", "r²SCAN+rVV10 relaxation, 2 runs (10 atoms): 10 s (108 k-points, 2 steps) and 14 s (48 k-points, 8 steps) on 16 vCPUs (Intel Xeon).", "r²SCAN+rVV10 single point with band energies, 3 runs (10 atoms, 60 k-points): from 9 s (bands at 30 k-points) to 23 s (bands at 50 k-points) on 16 vCPUs (Intel Xeon), summing to 46 s.", "r²SCAN+rVV10 single point with band energies (10 atoms, 60 k-points, bands at 10 k-points): 18 s on 4 vCPUs (Intel Xeon).", "r²SCAN+rVV10+SOC single point with band energies, 2 runs (10 atoms, 36 k-points): 20 s (bands at 12 k-points) and 25 s (with a search for the band edges over many further k-points) on 16 vCPUs (Intel Xeon).", "Together these used 35 vCPU-minutes."]}}